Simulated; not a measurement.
{"formula": "VAsP", "space_group": "C2/m", "property": "orbital make-up of the electronic states", "method": {"name": "r²SCAN, with Löwdin's projections of the states", "program": "our DFT code", "known_error": "In our tests on 61 crystals, our DFT code and VASP agreed within 0.05 eV on a centre and 1 point on a share nine times in ten, but another choice of orbitals often changes a share by 10 to 60% of itself, and typically moves a centre by 0.1 eV, or by 0.3 for an early metal's d and 0.7 for a metal's p."}, "notes": ["Our DFT code projects the states on free atoms' orbitals, made orthogonal by Löwdin's method, and our own script averages over energy, so counts and shares are approximate.", "A shell's centre is the mean energy of the middle 80% of its filled states, over all its element's atoms, and its marks are the means around their 10% and 90% points. Its count includes its share of the bonds, so a formally empty shell has one too.", "Energies are from the Fermi level, and states are counted down to −17 eV. A shell may have gaps between its marks, so its centre is a mean and needn't be a level. Weight in a distant band can pull a mark far out, and the centre too.", "Densities of states are of both spins, and are converged to about 5%, except beside narrow peaks and in dips. Those at the Fermi level are averaged over about 0.1 eV, so beside a steep edge they take in its tail.", "The rest of the states lies in shells that aren't named, such as most elements' outer s, or in no orbital, as between the atoms. Most metals' empty p shells aren't projected on, so their neighbours' counts and shares take in part of that weight."], "structure": {"cell": {"a": 8.747, "b": 3.207, "c": 7.282, "beta": 120.22}, "sites": [["V", "4i", 0.1615, 0, 0.2065], ["As", "4i", 0.4051, 0, 0.1084], ["P", "4i", 0.141, 0, 0.5303]], "relaxed_in": "r²SCAN", "starting_structure": "a calculated one from the Open Quantum Materials Database"}, "values": {"filled_shells": {"V 3d": {"electrons_per_atom": 4.0, "centre_eV": -2.09, "lower_mark_eV": -6.1, "upper_mark_eV": -0.6}, "As 4s": {"electrons_per_atom": 1.7, "centre_eV": -11.12, "lower_mark_eV": -13.6, "upper_mark_eV": -5.6}, "As 4p": {"electrons_per_atom": 3.5, "centre_eV": -3.68, "lower_mark_eV": -8.0, "upper_mark_eV": -1.2}, "P 3p": {"electrons_per_atom": 3.4, "centre_eV": -3.95, "lower_mark_eV": -9.0, "upper_mark_eV": -1.3}}, "states_at_the_fermi_level_per_eV_per_atom": 0.13, "mean_states_per_eV_per_atom_in_ranges_from_the_fermi_level": {"−1.5 to 0 eV": 0.56, "−0.3 to 0 eV": 0.17, "0 to 0.3 eV": 0.15, "0 to 1.5 eV": 0.44}, "shares_at_the_fermi_level_percent": {"V 3d": 77, "As 4p": 11, "P 3p": 8, "the rest": 3}, "states_at_the_fermi_level_per_eV_per_atom_of_its_element": {"V 3d": 0.3, "As 4s": 0.002, "As 4p": 0.043, "P 3p": 0.03}}, "ground_state": {"method": "r²SCAN", "program": "our DFT code", "energy_above_hull_meV_per_atom": 75, "magnetic_order": "none"}, "notes_on_the_results": {"notes": ["Within 1.5 eV of the Fermi level the density of states, per eV and atom and averaged over about 0.1 eV, is highest (0.96) at the lower end of that range. Within 1.5 eV of the Fermi level it is lowest (0.12) at +0.05 eV."]}, "run_times": {"this_property": ["Our DFT code, r²SCAN single point with density of states (6 atoms, 12×12×12 k-mesh, 23×23×23 k-mesh for the density of states): 54 s on 16 vCPUs (AMD EPYC)."]}}